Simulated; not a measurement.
{"formula": "Ca4GeN4", "space_group": "P2_1/c", "property": "point defect", "of": {"defect": "Sb on Ge's site"}, "method": {"name": "r²SCAN supercell at one k-point, searched from several starting structures in PBEsol, relaxed in VASP, given its energies by single points in our DFT code, corrected for its size, and set against HSE06's band edges", "program": "VASP 6.6.1 for the supercells' structures, with our DFT code for their energies, our DFT code for the band edges and the permittivity, and pydefect 0.10.1 for the correction", "known_error": "Twenty donors' levels were 0.15 eV from measured ones on average, but the seven deeper than 0.1 eV were 0.4 off and the worst 1.4; formation energies were 0.5 eV off for Schottky and Frenkel pairs, nearly all in halides, and a like calculation of neutral oxygen vacancies was 0.8 eV off. All those tests but the oxygen vacancies' had VASP's energies for the supercells, and not our DFT code's. The cells weren't relaxed again in our DFT code, which would usually change the energies only slightly."}, "notes": ["Charges from +1 to −1 were calculated, in a supercell of 72 atoms whose images lie 11.0 Å apart. There, at one mean-value k-point, away from Γ, VASP relaxed eleven defect structures with PBEsol, and then, with r²SCAN, the best at each charge that the defect held. A relaxation stops, often at its first step in the second functional, once it is predicted to gain under 4 meV more in the first or 8 meV in the second, and that gain is counted. One that runs out of steps may have up to 50 meV left. The size correction (after Kumagai and Oba) uses a static permittivity of 13.9 to 17.0 by axis.", "N₂ is taken as no richer than at 1000 K and 1 bar, and all else is at 0 K.", "The remaining notes are on the crystal's structure and ground state.", "The gap in r²SCAN is typically 20 to 30% too narrow, by our tests."], "caution": "Some of these results are doubtful; see the notes after them.", "values": {"host_band_gap_eV": 2.46, "stable_charges": [1, 0], "further_charges_may_be_stable": true, "transition_levels": [{"charges": "+1/0", "above_valence_band_eV": null, "below_conduction_band_eV": null}], "formation_energy_with_fermi_level_at_valence_band_top_eV": {"+1": 1.44, "0": null, "-1": 6.46}, "formation_energy_with_fermi_level_in_mid_gap_eV": 2.67, "growth_for_these_energies": {"favours_the_defect": "most", "chemical_potentials_from_elements_at_0_K_eV": {"Sb": -2.75, "Ge": -1.2}, "in_equilibrium_with": ["N₂ gas at 1000 K and 1 bar", "solid Ca₇GeN₆ from the Materials Project", "solid Ca₃SbN from the Materials Project"]}}, "structure": {"cell": {"a": 9.232, "b": 6.027, "c": 11.107, "beta": 116.35}, "sites": [["Ca", "4e", 0.0476, 0.0766, 0.3793], ["Ca", "4e", 0.155, 0.0837, 0.1547], ["Ca", "4e", 0.3533, 0.656, 0.2303], ["Ca", "4e", 0.4222, 0.2443, 0.4557], ["Ge", "4e", 0.2304, 0.6405, 0.4473], ["N", "4e", 0.0884, 0.7466, 0.5144], ["N", "4e", 0.1643, 0.0846, 0.8135], ["N", "4e", 0.3024, 0.612, 0.8839], ["N", "4e", 0.4036, 0.5188, 0.6096]], "relaxed_in": "r²SCAN", "starting_structure": "a measured one from the Crystallography Open Database"}, "ground_state": {"method": "r²SCAN", "program": "our DFT code", "energy_above_hull_meV_per_atom": 0, "magnetic_order": "none"}, "notes_on_the_results": {"notes": ["Aligned by the mean electrostatic potential, HSE06's valence-band top lies 0.52 eV below r²SCAN's, and its conduction-band bottom 0.10 eV above r²SCAN's, whose gap is 1.84 eV with the supercell's settings. Unless it is said below, a deep level stays put while those edges move, so its depth changes by that edge's shift.", "The formation energies and levels are from single points in our DFT code with r²SCAN, at the same k-point, on the structures that VASP relaxed: the perfect cell's and the defect's at charges of +1, 0 and −1. The elements' energies are our DFT code's too, as the chemical potentials are. The structures, the spins, the orbitals that decide which states count, the trapped electron's binding and the band masses are VASP's. So are r²SCAN's own gap and band edges above.", "The level (+1/0) isn't settled: at a charge of 0, the search for a trapped electron found only one that has at most a quarter of its orbital on any one atom, and whose depth this method can't give. It isn't known whether the defect can turn negative.", "At a charge of +1, it has 4 N at 1.99 to 2.03 Å, where Ge had 4 N at 1.88 to 1.95 Å.", "At a charge of −1 it or the atoms near it can rearrange, but the best such structure that was found misses being stable by 0.13 eV where it comes nearest: it has 4 N at 2.07 to 2.24 Å, where Ge had 4 N at 1.88 to 1.95 Å, and lies 0.4 Å off the site, and one N atom has moved 0.8 Å away from the defect's site.", "These further numbers aren't settled. A state at a charge of 0 isn't counted, since a carrier might trap itself more deeply. If it is counted, then by r²SCAN's own states, at +1, 0 and −1, (+1/0) lies 0.10 eV inside the conduction band. At a charge of 0 the search for a trapped electron found one that is bound by 0.24 eV, but only 24% of it lies on its leading atom. The distortion that traps the electron costs 1.10 eV, so that its light would peak at 1.12 eV.", "These numbers aren't settled, and are only for information. With the Fermi level at the valence-band top, the formation energy came out at 3.87 eV or less at a charge of 0. A bound isn't a run's energy, but that of the next charge with a weakly bound carrier added.", "Only the nearest neighbours are listed, so longer bonds may be left out. HSE06 often makes so wide a gap too narrow, by a few tenths of an eV or, in the widest, by over 2 eV, so levels may lie further from one edge or both than is given, and one just inside the true gap may be missed. The edges' error also passes into the formation energies of charged states, and of those with a shallow or localised carrier."]}, "run_times": {"this_property": ["Our DFT code, r²SCAN single point (36 atoms, 16 k-points): 25 s on 4 vCPUs (Intel Xeon 6975P-C).", "Our DFT code, HSE06 single point (36 atoms, 16 k-points): 2.5 min on 32 vCPUs (Intel Xeon).", "Our DFT code, r²SCAN single point with band energies (36 atoms, 50 k-points, bands at 4 k-points): 47 s on 4 vCPUs (Intel Xeon 6975P-C).", "Our DFT code, r²SCAN DFPT Γ-point phonons, permittivity and Born charges with their ground state (36 atoms, 36 k-points, further k-points of its own for the field's response): 10 s on one H100 GPU.", "pydefect, finite-size charge corrections, 13 runs: 2 to 3 s each on 4 vCPUs (AMD EPYC), summing to 35 s.", "Our DFT code, r²SCAN single point, 4 runs (72 atoms, 1 k-point): from 17 s to 1.7 min (spin-polarised) on 4 vCPUs (Intel Xeon), summing to 3.2 min.", "Its runs, timed or not, include those on the perfect crystal, and any on an element, but not those behind its hull of competing phases."]}}